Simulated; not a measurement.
{"formula": "Fe2Ga", "space_group": "P-62m", "property": "relaxed structure and formation energy", "method": {"name": "r²SCAN", "program": "dft", "known_error": "On magnetic metals in our tests, it missed measured formation enthalpies by 0.08 eV per atom and volumes by 2% on average. Its competing phases and elements may have used any of our builds. Put on one zero, their energies agreed within 0.13 meV per atom in nine of ten, but about one magnetic run in fifty ended in another state."}, "notes": ["A learned potential took the relaxation's first steps, and DFT finished it. No distortion of lower symmetry was looked for, except any that an order of spins or orbitals brings, so the crystal may be unstable against one.", "The hull is built from a list of measured and predicted phases of these elements, in the same method. Most of those were relaxed by a learned potential and then loosely by DFT, which in a few left the potential's cell as it was.", "In our tests the cohesive energies of 22 transition metals missed by 0.4 eV per atom on average, and a compound carries its elements' errors in proportion.", "The states at the Fermi level are averaged over about 0.1 eV.", "A label such as Fe1 counts that element's sites, in the structure's order.", "The formation energy is relative to ferromagnetic bcc Fe and α-Ga.", "r²SCAN puts the magnetic metals Cr, Fe and Co too low in energy beside many of their compounds, so one that has been made can seem unstable, most of all where that element is among its competing phases. In our tests, the formation energies of CoSb, Co₂P, Zr₂Co, HfCo₂, FeGe, FeSi and Cr₃Si lay about 0.1 to 0.2 eV per atom above measured ones, but those of Pt's alloys with Cr or Fe (CrPt₃, FePt, FePt₃ and Fe₃Pt) lay about as far below.", "r²SCAN can give a metal moments that are too large, or that the real one lacks, and can choose the wrong order."], "caution": "Some of these results are doubtful; see the notes after them.", "values": {"formation_energy_eV_per_atom": -0.054, "energy_above_hull_meV_per_atom": 69, "cohesive_energy_eV_per_atom": 4.11, "band_gap_eV": 0.0, "states_at_fermi_level_per_eV_per_atom": 0.34, "unenhanced_sommerfeld_coefficient_mJ_per_K2_per_mol_of_atoms": 0.81, "density_g_per_cm3": 7.99, "volume_Å3_per_atom": 12.56, "magnetic_order": "ferromagnetic", "kind_of_order_is_decided_in_this_method": true, "net_moment_μB_per_formula_unit": 5.21, "dimensions_of_bonding": 3, "is_polar": false, "nearest_neighbours_Å": {"Fe–Ga": 2.48, "Fe–Fe": 2.55}, "neighbours": {"Fe1": "8 Fe (2 at 2.55 and 6 at 2.72 Å) and 5 Ga (1 at 2.56 and 4 at 2.63 Å)", "Fe2": "4 Ga (2 at 2.48 and 2 at 2.54 Å) and 8 Fe (2 at 2.55 and 6 at 2.72 Å) [anticuboctahedron]", "Ga1": "9 Fe (6 at 2.54 and 3 at 2.56 Å) and 2 Ga at 2.55 Å", "Ga2": "9 Fe (3 at 2.48 and 6 at 2.63 Å) and 2 Ga at 2.55 Å"}, "lowest_mixture_of_other_formulas": [{"formula": "Fe3Ga", "space_group": "Pm-3m", "share_of_atoms": 0.741, "formation_energy_eV_per_atom": -0.126, "structure_is_from": "the Materials Project"}, {"formula": "Fe3Ga4", "space_group": "C2/m", "share_of_atoms": 0.259, "formation_energy_eV_per_atom": -0.113, "structure_is_from": "the Materials Project"}], "energy_above_that_mixture_meV_per_atom": 69}, "structure": {"cell": {"a": 7.151, "c": 2.553}, "sites": [["Fe", "3f", 0.358, 0, 0], ["Fe", "3g", 0.6933, 0, 0.5], ["Ga", "1a", 0, 0, 0], ["Ga", "2d", "1/3", "2/3", 0.5]], "relaxed_in": "r²SCAN", "before_relaxation": {"source": "a calculated one from the Alexandria database", "space_group": "P-62m", "cell": {"a": 7.1, "c": 2.59}, "sites": [["Fe", "3f", 0.3593, 0, 0], ["Fe", "3g", 0.6942, 0, 0.5], ["Ga", "1a", 0, 0, 0], ["Ga", "2d", "1/3", "2/3", 0.5]]}}, "notes_on_the_results": {"notes": ["In a separate calculation of its elastic constants at 0 K, a strain lowered the structure's energy, so it came out mechanically unstable. These values are for it undistorted.", "Another structure of this formula, one from Alexandria in space group Pnma, lies 43 meV per atom below the crystal. That structure has a formation energy of −0.097 eV per atom and 12.4 Å³ per atom, and is listed with 12 atoms in its primitive cell. On its own mesh of k-points, that structure's gap is zero in r²SCAN."]}, "run_times": {"relaxation_and_ground_state": ["The learned potential PET-OMat, first guess at the structure, which DFT may not use (9 atoms): 15 s on 4 vCPUs (AMD EPYC).", "r²SCAN single point, 7 runs (9 atoms): from 16 s (540 k-points, light settings) to 51 s (931 k-points, spin-polarised) on 4 vCPUs (AMD EPYC), summing to 3.5 min.", "r²SCAN single point, 8 runs (spin-polarised): from 12 s (9 atoms, 540 k-points, light settings) to 77 s (36 atoms, 180 k-points, light settings) on 16 vCPUs (AMD EPYC), summing to 4.1 min.", "r²SCAN relaxation, 4 runs (spin-polarised): from 19 s (9 atoms, 378 k-points, 6 steps) to 65 s (18 atoms, 216 k-points, 10 steps) on 16 vCPUs (AMD EPYC), summing to 2.5 min.", "r²SCAN single point (9 atoms, 540 k-points, spin-polarised, light settings): 3.6 min on 4 vCPUs (AMD EPYC).", "r²SCAN single point (18 atoms, 270 k-points, spin-polarised, light settings): 53 s on 16 vCPUs (AMD EPYC).", "r²SCAN single point with band energies (9 atoms, 931 k-points, bands at 180 k-points, spin-polarised): 37 s on 16 vCPUs (AMD EPYC).", "Together these used 2.6 vCPU-hours."]}}